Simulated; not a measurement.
{"formula": "RbBa2P5O15", "space_group": "Pc", "property": "the gap in a hybrid made for molecules, with unscreened exchange at long range", "method": {"name": "a long-range corrected hybrid, starting from the crystal as relaxed in r²SCAN", "program": "dft", "settings": {"hybrid": "CAM-B3LYP"}, "run_in": "CAM-B3LYP", "as_run": ["The DFT code calculated the crystal as relaxed in r²SCAN, with no atom moved, in CAM-B3LYP, which has 19% exact exchange at short range and 65% at long range, with parameters fitted to molecules."], "in_general": "CAM-B3LYP (Yanai et al., 2004) and LC-ωPBE (Vydrov and Scuseria, 2006) lack a crystal's screening. Spin–orbit coupling and zero-point motion are left out. Allowing for those, in our tests CAM-B3LYP's gaps were 1 to 3 eV too wide in semiconductors and main-group oxides, and LC-ωPBE's 4 to 5, reaching 5 and 7 with partly filled d shells. CAM-B3LYP was within about 1 eV in alkali halides and alkaline-earth fluorides. The DFT code gives the levels and the moments. Our own scripts find the band edges, taking levels between the k-mesh's points from a like hybrid of shorter range."}, "notes": ["The DFT code calculated the crystal as relaxed in r²SCAN, with no atom moved, in CAM-B3LYP, which has 19% exact exchange at short range and 65% at long range, with parameters fitted to molecules."], "values": {"band_gap_by_CAM-B3LYP_in_eV": 10.27}, "structure": {"cell": {"a": 8.716, "b": 7.334, "c": 13.935, "beta": 128.48}, "sites": [["Rb", "2a", 0, 0.1412, 0.0004], ["Ba", "2a", 0.1829, 0.3402, 0.3788], ["Ba", "2a", 0.5922, 0.3707, 0.2904], ["P", "2a", 0.0921, 0.3933, 0.6082], ["P", "2a", 0.3924, 0.158, 0.985], ["P", "2a", 0.4161, 0.152, 0.7836], ["P", "2a", 0.7601, 0.3456, 0.6195], ["P", "2a", 0.8058, 0.0494, 0.1866], ["O", "2a", 0.1987, 0.455, 0.1986], ["O", "2a", 0.2353, 0.2242, 0.646], ["O", "2a", 0.2953, 0.013, 0.4789], ["O", "2a", 0.3289, 0.2117, 0.8533], ["O", "2a", 0.361, 0.3239, 0.0338], ["O", "2a", 0.4242, 0.049, 0.2773], ["O", "2a", 0.5777, 0.3591, 0.4899], ["O", "2a", 0.5896, 0.2674, 0.8291], ["O", "2a", 0.621, 0.1231, 0.0555], ["O", "2a", 0.7587, 0.1634, 0.6816], ["O", "2a", 0.8112, 0.1244, 0.2882], ["O", "2a", 0.8167, 0.4961, 0.7075], ["O", "2a", 0.9364, 0.2987, 0.616], ["O", "2a", 0.979, 0.0825, 0.1922], ["O", "2a", 0.9947, 0.435, 0.4769]], "relaxed_in": "r²SCAN", "starting_structure": "a measured one from the Crystallography Open Database"}, "notes_on_the_results": {"notes": ["Band gap (CAM-B3LYP): 10.27 eV, indirect, from the zone-boundary point k = (0.5, 0.5, 0) to Γ. The least direct gap is 10.31 eV, at Γ. r²SCAN's own gap is 6.00 eV, and its least direct gap is 6.03 eV. Here k is in the reciprocal axes of the conventional cell."]}, "run_times": {"this_calculation": ["CAM-B3LYP single point (46 atoms, 8 k-points): 13 min on 16 vCPUs (Intel Xeon).", "The DFT code, double-range-separated hybrid single point with band energies (46 atoms, 8 k-points, bands at 5 k-points): 13 min on 16 vCPUs (AMD EPYC).", "Together these used 6.8 vCPU-hours."]}}